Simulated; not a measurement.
{"formula": "CrV2Te3Se", "space_group": "Cm", "property": "magnetic ground state among collinear orders", "method": {"name": "r²SCAN", "program": "dft", "known_error": "On metals of V to Ni other than oxides and halides in our tests, it told rightly whether a magnet has a net moment or is an antiferromagnet in 82 of 96, made strong magnets' net moments 14% too large on average, and gave moments to 13 of 22 that have no magnetic order. Its competing phases and elements may have used any of our builds. Put on one zero, their energies agreed within 0.13 meV per atom in nine of ten, but about one magnetic run in fifty ended in another state."}, "notes": ["The moments are spins alone, and a site's is that within a sphere whose radius is about 0.4 of its atom's shortest bond.", "A label such as V1 counts that element's sites, in the structure's order.", "The values with spin–orbit coupling rest on a further run, with no atom moved and the spins started along c. All the others leave it out.", "The polarisation is averaged over about 0.1 eV.", "Moments that are too large can reverse the polarisation's sign, as they do in iron.", "In our tests r²SCAN made most magnetic metals' net moments too large, a few by over half. A weak moment can be several times too large, and even a large one may not be real.", "Without a U, r²SCAN can turn an insulating sulfide or selenide with moments into a metal, as r²SCAN did GaV₄S₈ in our tests, though most such metals had no gap in HSE06 either."], "caution": "Some of these results are doubtful; see the notes after them.", "structure": {"cell": {"a": 13.878, "b": 3.883, "c": 6.907, "beta": 117.93}, "sites": [["Cr", "2a", 0, 0, 0], ["V", "2a", 0.2766, 0, 0.2682], ["V", "2a", 0.5154, 0, 0.5316], ["Te", "2a", 0.1387, 0, 0.8185], ["Te", "2a", 0.3776, 0, 0.7229], ["Te", "2a", 0.6335, 0, 0.2969], ["Se", "2a", 0.8981, 0, 0.2459]], "relaxed_in": "r²SCAN", "starting_structure": "a calculated one, made by putting other elements into a structure from the Materials Project or the Crystallography Open Database and relaxing it with the learned potential PET-OMat"}, "values": {"magnetic_order": "ferromagnetic", "kind_of_order_is_decided_in_this_method": true, "net_moment_μB_per_formula_unit": 8.0, "magnetisation_T": 0.57, "site_moments_μB": {"Cr": 3.27, "V1": 2.26, "V2": 2.23, "Te1": -0.17, "Te2": -0.16, "Te3": -0.13, "Se": -0.1}, "spin_polarisation_at_fermi_level_percent": 95, "with_spin_orbit": {"sizes_of_spin_moments_μB": {"Cr": 3.27, "V": 2.25, "Te": 0.15}, "net_spin_moment_μB_per_formula_unit": 8.04}, "without_it_on_the_same_k_points": {"sizes_of_spin_moments_μB": {"Cr": 3.27, "V": 2.24, "Te": 0.15}, "net_spin_moment_μB_per_formula_unit": 8.01}, "list_of_orders": [{"order": "parallel spins", "energy_meV_per_magnetic_atom": 0}, {"order": "spins opposed in none of the V1–V2 pairs at 2.94 Å, none of the Cr–V1 pairs at 3.39 Å, 1/4 of the Cr–V2 pairs at 3.86 Å, 1/4 at 4.07 Å, half of the V1–V2 pairs at 4.87 Å, 1/4 at 5.05 Å, 1/4 at 5.14 Å and none of the Cr–V2 pairs at 5.94 Å", "energy_meV_per_magnetic_atom": 9.9}, {"order": "spins opposed in none of the V1–V2 pairs at 2.94 Å, none of the Cr–V1 pairs at 3.39 Å, none of the Cr–V2 pairs at 3.86 Å, all at 4.07 Å, none of the V1–V2 pairs at 4.87 Å, none at 5.05 Å, all at 5.14 Å and all of the Cr–V2 pairs at 5.94 Å", "energy_meV_per_magnetic_atom": 18.4}, {"order": "spins opposed in all of the V1–V2 pairs at 2.94 Å, none of the Cr–V1 pairs at 3.39 Å, none of the Cr–V2 pairs at 3.86 Å, none at 4.07 Å, all of the V1–V2 pairs at 4.87 Å, none at 5.05 Å, none at 5.14 Å and all of the Cr–V2 pairs at 5.94 Å", "energy_meV_per_magnetic_atom": 55}, {"order": "Cr opposed to V (spins opposed in none of the V1–V2 pairs at 2.94 Å, all of the Cr–V1 pairs at 3.39 Å, all of the Cr–V2 pairs at 3.86 Å, all at 4.07 Å, none of the V1–V2 pairs at 4.87 Å, none at 5.05 Å, none at 5.14 Å and all of the Cr–V2 pairs at 5.94 Å)", "energy_meV_per_magnetic_atom": 56}]}, "ground_state": {"method": "r²SCAN", "program": "dft", "energy_above_hull_meV_per_atom": 38}, "notes_on_the_results": {"notes": ["By their coarse meshes of k-points, the list's energies can be several meV off.", "This is the lowest state found from 25 collinear starts. The list's distances and energies, per Cr or V atom, are from rougher runs with fewer k-points, on the structure relaxed from parallel spins. With the two compared states relaxed and with the full k-points, the best other state lies 4.6 meV per Cr or V atom higher. The list leaves out further states, from +23 up.", "It isn't a half-metal: the minority spin has a gap of 0.47 eV, but the Fermi level lies 0.15 eV below it."]}}